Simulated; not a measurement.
{"formula": "Sc12Fe6Sn", "space_group": "Im-3", "property": "plasma frequency and Fermi velocity", "method": {"name": "r²SCAN", "program": "The DFT code and BoltzTraP2 26.3.1", "known_error": "In our tests on 28 metals, its plasma frequencies missed the measured ones by 13% in the median and were mostly too high, most of all in the magnets Fe and FeSn, at 1.7 and 2.6 times the measured."}, "notes": ["BoltzTraP2 interpolated the bands from 211 irreducible k-points. The sums over the Fermi surface are at 300 K, without spin–orbit coupling. The plasma frequency is Drude's, unscreened. All electrons are taken to have one mean free path λ, which isn't calculated. Correlations that make electrons heavier are left out.", "These are the figures of the magnetic order that is given, and can change much with that order.", "The remaining notes are on the crystal's structure and ground state.", "r²SCAN puts the magnetic metals Cr, Fe and Co too low in energy beside many of their compounds, so one that has been made can seem unstable, most of all where that element is among its competing phases.", "r²SCAN can give a metal moments that are too large, or that the real one lacks, and can choose the wrong order."], "structure": {"cell": {"a": 9.097}, "sites": [["Sc", "24g", 0, 0.1957, 0.2933], ["Fe", "12e", 0.1173, 0, 0.5], ["Sn", "2a", 0, 0, 0]], "relaxed_in": "r²SCAN", "starting_structure": "a calculated one from the Alexandria database"}, "values": {"plasma_frequency_eV": 1.67, "rms_fermi_velocity_1e5_m_per_s": 1.6, "resistivity_times_mean_free_path_1e-16_ohm_m2": 32.0, "spin_polarisation_of_current_percent": 44}, "ground_state": {"method": "r²SCAN", "program": "dft", "energy_above_hull_meV_per_atom": 95, "magnetic_order": "ferromagnetic"}, "notes_on_the_results": {"notes": ["The mean plasma frequency is 1.41 eV for the majority spin and 0.88 eV for the minority spin, which add in squares. In these sums the two spins have 0.37 and 0.45 states per eV and atom, with root-mean-square velocities of 2.02 and 1.14 × 10⁵ m/s. With one relaxation time, the current's spin polarisation is 44%, in favour of the majority spin."]}, "run_times": {"this_property": ["r²SCAN single point with band energies, 7 runs (19 atoms, 256 k-points, spin-polarised): from 47 s (bands at 37 k-points) to 6.1 min (bands at 320 k-points) on 16 vCPUs, summing to 15 min.", "BoltzTraP2, band interpolation and Boltzmann transport, 4 runs (19 atoms, 18 bands): from 5 s (18 irreducible k-points) to 7 s (211 irreducible k-points) on 4 vCPUs (AMD EPYC), summing to 23 s.", "Together these used 4.1 vCPU-hours."]}}